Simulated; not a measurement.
{"material": "Gd on CdSe(0001)", "family": "semiconductors under one contact", "design": {"semiconductor": "CdSe", "face": "(0001)", "contact": "Gd"}, "name": "Gd on CdSe(0001)", "semiconductor": "CdSe", "semiconductor_face": "(0001)", "contact": "Gd", "contact_structure": "hcp", "contact_space_group": "P6_3/mmc", "spin": "none, so any magnetic order is left out", "terminating_element": null, "segregated_element": null, "method": "Periodic cells of alternating semiconductor and contact, each with two interfaces and its own orientation of the contact, which takes the strain. The learned potential PET-MAD chose each cell's endings and arrangement. Our DFT code then relaxed all but the semiconductor's middle in r²SCAN (PAW, 480 eV). A barrier joins r²SCAN's Fermi level to the bulk's HSE06 band edges through the electrostatic potential in that middle, with spin–orbit coupling in the valence edge. It is the named face's, and the interface energy is the mean of that face's and the opposite one's. The interface energy is against the bulk semiconductor and the strained contact, whose strain energy is the learned potential's, at the chemical potentials given, and against the pure element for any added atoms. A relaxation has settled once its forces are under 0.12 eV/Å and the next step promises under 0.03 eV, or once they are under 0.35 eV/Å and two steps have gained under 0.03 eV.", "check_against_measurements": {"summary": "The calculated electron barriers were compared with 84 published values, for cleanly laid metals and a few silicides on 16 semiconductors, and their difference between two semiconductors under one contact was 0.42 eV off (root mean square), or 0.38 eV without two partly finished cases. Diamond, SiC, GaN and ZnO were then set aside, as their barriers had been 0.6 to 1.2 eV off in separate checks of changing the contact, and on the other eleven it was 0.30 eV off, against 0.58 eV for predicting none, with barriers that were 0.16 eV too low on average, and nearly 0.4 eV on ZnS, ZnTe and CdTe. The difference between two contacts on one III–V crystal was worse than predicting none, and so was that between two nitrides or other such compounds on Si or Ge. On Ge, counting a later comparison, six of the seven contacts that were calculated under 0.35 eV measure 0.49 to 0.60. The ordered alloys, InAs, GaSb, AlSb, AlP, BP, BAs, BeTe, CdSe, the polar faces of CdS, compound contacts on any of these but Si and Ge, hole barriers, interface energies and the effect of changing the face are unchecked.", "properties": {"electron barrier": {"bar": "missed, with an error in a change of 0.42 eV, against a bar of 0.40 and 1.50 for predicting no change, once two partly finished cases are counted", "least_change_taken_as_resolved": "0.45 eV"}}, "failed": {"a barrier's change between two contacts on one III–V crystal": "an error in a change of 0.22 eV, against a bar of 0.40 and 0.17 for predicting no change", "a barrier's change between two nitrides or other such compounds on Si or Ge": "an error in a change of 0.36 eV, against a bar of 0.40 and 0.26 for predicting no change"}}, "known_limit": "Where our DFT code holds a lanthanide's 4f shell in the core, it uses pslibrary's PAW files with an added f projector. That projector was set by agreement with VASP, so a repeat in VASP isn't wholly independent.", "notes": ["on this polar face the barrier is rough, as the potential's slope in the semiconductor's middle is followed in a straight line to the face", "the 4f electrons of Gd are held in the core, as for a trivalent atom", "every interface is clean and at 0 K; the search lets the outer 3 to 4 Å of each crystal mix, which for a reactive metal can take up most or all of the contact, as that may be only 11 Å thick", "the search is short and can miss the lowest arrangement, and the barriers have no image lowering or band bending", "the k-mesh is shifted to leave out the zone's centre, so states at a band's very edge aren't sampled; a negative barrier means that the Fermi level lies in the band, and its size is rough", "VASP supplied the band edges' small steps from the k-mesh to the true extrema, and the spin–orbit shift", "the learned potential was given Y in place of Gd", "the search could add or remove outer atoms, so the element that meets the contact needn't be the one that usually ends this face"], "caution": "Some of these results are doubtful; see the notes after them.", "electron_barrier_eV": -0.07, "hole_barrier_eV": 1.48, "hse06_band_gap_eV": 1.41, "interface_energy_J_per_m2": -3.01, "values_are": "means over the cells", "cells_without_a_result": 0, "barrier_standard_error_eV": 0.14, "barrier_standard_error_is": "from the 0.14 eV by which such a contact's cells usually scatter", "chemical_potentials_against_the_elements_eV": {"Cd": -0.76, "Se": -0.76, "Gd": 0.0}, "cells": [{"contact_face": "(0001)", "contact_strains_percent": [2.6, 2.6], "area_angstrom2": 49.1, "formula": "Cd21Gd24Se26", "electron_barrier_eV": -0.07, "hole_barrier_eV": 1.48, "interface_energy_J_per_m2": -3.01, "rough_electron_barrier_at_the_opposite_face_eV": -0.79, "depth_of_the_deepest_atom_whose_bonding_differs_from_the_bulks_angstrom": 3.6, "k_mesh": [4, 4, 1], "largest_force_eV_per_angstrom": 0.043, "relaxation_settled": true, "thickest_mixed_layer_angstrom": 5.4, "contact_atoms": 24, "contact_atoms_over_3.6_angstrom_from_the_semiconductors": 8, "structure_from_the_learned_potential": {"lattice_angstrom": [[0.0, 7.528, 0.0], [-6.519, -3.764, 0.0], [1.985, 2.982, 42.394]], "species": ["Gd", "Gd", "Gd", "Gd", "Se", "Se", "Gd", "Gd", "Gd", "Gd", "Se", "Cd", "Cd", "Se", "Cd", "Gd", "Se", "Se", "Se", "Cd", "Cd", "Cd", "Se", "Se", "Se", "Cd", "Cd", "Cd", "Se", "Se", "Se", "Cd", "Cd", "Cd", "Se", "Se", "Se", "Cd", "Cd", "Cd", "Se", "Se", "Se", "Cd", "Cd", "Cd", "Se", "Se", "Se", "Cd", "Cd", "Cd", "Gd", "Se", "Gd", "Gd", "Se", "Se", "Se", "Gd", "Gd", "Gd", "Gd", "Gd", "Gd", "Gd", "Gd", "Gd", "Gd", "Gd", "Gd"], "cartesian_positions_angstrom": [[-2.706, -0.457, -18.578], [-5.987, 1.407, -18.355], [-2.629, 3.356, -18.372], [-5.892, -2.269, -18.306], [-1.68, 1.232, -16.497], [-4.836, 3.236, -16.41], [-3.383, -1.953, -15.669], [-0.452, 3.591, -15.442], [-3.764, 1.36, -14.492], [-6.608, -3.538, -14.297], [-5.105, -1.159, -13.518], [-1.669, 5.411, -13.171], [-1.786, 2.729, -12.522], [-5.095, 2.588, -12.397], [-1.925, 0.095, -11.503], [-4.263, 4.969, -11.167], [-4.318, -0.121, -9.509], [-2.265, 3.722, -9.467], [-6.468, -3.666, -9.327], [-6.549, -1.204, -8.356], [-2.164, 6.213, -8.354], [-4.354, 2.404, -8.381], [-6.519, -1.255, -5.757], [-2.173, 6.273, -5.757], [-4.346, 2.509, -5.757], [-4.346, 0.0, -4.877], [0.0, 0.0, -4.877], [-2.173, 3.764, -4.877], [-4.346, 0.0, -2.212], [0.0, 0.0, -2.212], [-2.173, 3.764, -2.212], [-6.519, -1.255, -1.332], [-2.173, 6.273, -1.332], [-4.346, 2.509, -1.332], [-6.519, -1.255, 1.332], [-2.173, 6.273, 1.332], [-4.346, 2.509, 1.332], [-4.346, 0.0, 2.212], [0.0, 0.0, 2.212], [-2.173, 3.764, 2.212], [-4.346, 0.0, 4.877], [0.0, 0.0, 4.877], [-2.173, 3.764, 4.877], [-6.519, -1.255, 5.757], [-2.173, 6.273, 5.757], [-4.346, 2.509, 5.757], [-6.529, -1.357, 8.448], [-2.019, 6.419, 8.391], [-4.099, 2.609, 8.452], [-4.345, 0.038, 8.854], [-1.813, 4.085, 9.631], [-6.276, 3.582, 9.7], [-0.993, 1.945, 11.635], [-5.079, -0.45, 11.62], [-3.892, 4.488, 11.821], [-0.006, 5.519, 12.376], [-3.168, 2.27, 13.442], [-2.484, -1.322, 13.472], [-6.069, -3.2, 13.641], [-4.999, -0.865, 14.798], [-1.747, 0.664, 15.412], [-1.747, 4.282, 15.384], [-4.982, 2.607, 15.628], [-6.134, -3.066, 18.276], [-2.909, -1.262, 18.158], [-6.13, 0.632, 18.183], [-2.864, 2.496, 18.313], [-5.04, 2.528, 21.127], [-1.803, 4.421, 21.138], [-5.03, -1.237, 21.137], [-1.792, 0.611, 21.093]]}, "structure_relaxed_in_r2scan": {"lattice_angstrom": [[0.0, 7.528, 0.0], [-6.519, -3.764, 0.0], [1.975, 2.921, 42.435]], "species": ["Gd", "Gd", "Gd", "Gd", "Se", "Se", "Gd", "Gd", "Gd", "Gd", "Se", "Cd", "Cd", "Se", "Cd", "Gd", "Se", "Se", "Se", "Cd", "Cd", "Cd", "Se", "Se", "Se", "Cd", "Cd", "Cd", "Se", "Se", "Se", "Cd", "Cd", "Cd", "Se", "Se", "Se", "Cd", "Cd", "Cd", "Se", "Se", "Se", "Cd", "Cd", "Cd", "Se", "Se", "Se", "Cd", "Cd", "Cd", "Gd", "Se", "Gd", "Gd", "Se", "Se", "Se", "Gd", "Gd", "Gd", "Gd", "Gd", "Gd", "Gd", "Gd", "Gd", "Gd", "Gd", "Gd"], "cartesian_positions_angstrom": [[-2.708, -0.473, -18.773], [-5.989, 1.417, -18.305], [-2.6, 3.397, -18.438], [-5.92, -2.264, -18.382], [-1.758, 1.136, -16.561], [-4.79, 3.352, -16.442], [-3.263, -1.802, -15.831], [-0.542, 3.566, -15.483], [-3.865, 1.398, -14.573], [-6.618, -3.539, -14.358], [-5.037, -1.142, -13.598], [-1.711, 5.366, -13.182], [-1.779, 2.647, -12.546], [-5.083, 2.604, -12.388], [-1.886, 0.02, -11.505], [-4.25, 4.987, -11.176], [-4.329, -0.118, -9.474], [-2.25, 3.698, -9.471], [-6.452, -3.685, -9.271], [-6.545, -1.198, -8.376], [-2.149, 6.203, -8.399], [-4.341, 2.398, -8.406], [-6.519, -1.255, -5.757], [-2.173, 6.273, -5.757], [-4.346, 2.509, -5.757], [-4.346, 0.0, -4.877], [0.0, 0.0, -4.877], [-2.173, 3.764, -4.877], [-4.346, 0.0, -2.212], [0.0, 0.0, -2.212], [-2.173, 3.764, -2.212], [-6.519, -1.255, -1.332], [-2.173, 6.273, -1.332], [-4.346, 2.509, -1.332], [-6.519, -1.255, 1.332], [-2.173, 6.273, 1.332], [-4.346, 2.509, 1.332], [-4.346, 0.0, 2.212], [0.0, 0.0, 2.212], [-2.173, 3.764, 2.212], [-4.346, 0.0, 4.877], [0.0, 0.0, 4.877], [-2.173, 3.764, 4.877], [-6.519, -1.255, 5.757], [-2.173, 6.273, 5.757], [-4.346, 2.509, 5.757], [-6.537, -1.407, 8.405], [-2.063, 6.405, 8.369], [-4.081, 2.586, 8.459], [-4.39, 0.016, 8.918], [-1.769, 4.087, 9.598], [-6.304, 3.521, 9.643], [-1.057, 1.853, 11.626], [-5.152, -0.47, 11.613], [-3.924, 4.474, 11.821], [0.004, 5.524, 12.406], [-3.236, 2.228, 13.415], [-2.512, -1.328, 13.465], [-6.065, -3.213, 13.647], [-5.046, -0.904, 14.899], [-1.721, 0.737, 15.438], [-1.695, 4.366, 15.496], [-4.972, 2.626, 15.674], [-6.099, -2.993, 18.275], [-2.902, -1.179, 18.205], [-6.082, 0.701, 18.286], [-2.824, 2.586, 18.322], [-4.986, 2.577, 21.144], [-1.755, 4.436, 21.085], [-5.036, -1.23, 21.125], [-1.727, 0.624, 21.016]]}}], "notes_on_the_results": {"notes": ["in cell 1 the two interfaces together are rich in the semiconductor's anions, as the search could choose among a face's endings and add atoms; a real contact with fewer to draw on could have another barrier", "the chemical potentials given are in the middle of the range that the two crystals allow; the search could add or remove atoms at those, as if from a reservoir, and the interface energy includes what that gained; had the two crystals been their only source, with pure elements left over, the same cells would give about −2.4 J/m², or less if those elements reacted in turn", "at electron barriers under 0.16 eV the Fermi level is inside r²SCAN's own conduction band, whose electrons may hold the barrier up", "in its cell the two crystals have mixed, so the interface isn't abrupt: the barrier there is that of the mixed layer found, and not of the contact's own crystal and face, and the interface energy includes the heat of that reaction, as far as this thin cell and short search let it go", "the calculated gap is 0.2 to 0.4 eV narrower than the measured one"]}, "run_times": ["structure search with the learned potential PET-MAD (71 atoms): 269 s on 16 vCPUs (AMD EPYC).", "r²SCAN relaxation in our DFT code (71 atoms): 170 s on 16 vCPUs (AMD EPYC).", "r²SCAN single point in our DFT code (71 atoms): 437 s on 16 vCPUs (Intel Xeon)."]}